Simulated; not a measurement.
{"formula": "CaMn(PO4)2", "space_group": "C2/m", "property": "orbital make-up of the electronic states", "method": {"name": "r²SCAN+U (U = 1.7 eV on Mn), with Löwdin's projections of the states", "program": "our DFT code", "known_error": "In our tests on eleven compounds of Cr to Ni, VASP's U, which acts on other orbitals than our DFT code's, gave the d states 1 to 9 points more of the valence edge, in one made the lowest empty state another band's, and moved the d states' centre up by up to 0.4 eV and the anion's p down by up to 0.6 in the five where those were compared, while another choice of orbitals often changes a share by 10 to 60% of itself."}, "notes": ["Our DFT code projects the states on free atoms' orbitals, made orthogonal by Löwdin's method, and our own script averages over energy, so counts and shares are approximate.", "A shell's centre is the mean energy of the middle 80% of its filled states, over all its element's atoms, and its marks are the means around their 10% and 90% points. Its count includes its share of the bonds, so a formally empty shell has one too.", "What a shell has below the lowest energy that is counted, as in the 2s bands of N, O and F, is left out, so its count can be short.", "Energies are from the valence-band top, and states are counted down to −12 eV. A shell may have gaps between its marks, so its centre is a mean and needn't be a level. Weight in a distant band can pull a mark far out, and the centre too.", "The U lowers the filled states of the shell that it acts on and raises the empty ones, so these figures depend on its size.", "The shares of the highest filled and the lowest empty state are means over any states that are degenerate with them. Those within 0.3 eV can differ, since a flatter band nearby can outweigh that state.", "The rest of the states lies in shells that aren't named, such as most elements' outer s, or in no orbital, as between the atoms. Most metals' empty p shells aren't projected on, so their neighbours' counts and shares take in part of that weight.", "The empty d shell of Ca is projected on for the shares, and not for the counts.", "The d shell of Ca is wide enough to take in part of the neighbours' states, so its weight in the filled states can be too high.", "The remaining notes are on the crystal's structure and ground state.", "In our tests on oxides, the gap in r²SCAN with a U missed measured ones by 0.5 eV on average, and was about as often too wide as too narrow.", "r²SCAN+U can choose the wrong magnetic order, or give one to a crystal that really has none."], "structure": {"cell": {"a": 7.771, "b": 5.142, "c": 6.946, "beta": 92.45}, "sites": [["Ca", "2a", 0, 0, 0], ["Mn", "2c", 0, 0, 0.5], ["P", "4i", 0.3637, 0, 0.7163], ["O", "4i", 0.2356, 0, 0.5435], ["O", "4i", 0.2932, 0, 0.9141], ["O", "8j", 0.0201, 0.2528, 0.3003]], "relaxed_in": "r²SCAN+U (U = 1.7 eV on Mn)", "starting_structure": "a calculated one from the Open Quantum Materials Database"}, "values": {"filled_shells": {"Mn 3d": {"electrons_per_atom": 4.8, "centre_eV": -4.39, "lower_mark_eV": -6.9, "upper_mark_eV": -1.6}, "P 3p": {"electrons_per_atom": 1.0, "centre_eV": -5.15, "lower_mark_eV": -6.9, "upper_mark_eV": -2.4}, "O 2p": {"electrons_per_atom": 5.0, "centre_eV": -2.99, "lower_mark_eV": -6.7, "upper_mark_eV": -0.6}}, "shares_within_0.3_eV_of_the_valence_band_top_percent": {"O 2p": 95, "Mn 3d": 3, "the rest": 1}, "shares_within_0.3_eV_of_the_conduction_band_bottom_percent": {"Mn 3d": 53, "O 2p": 37, "P 3p": 1, "Ca 3d": 1, "the rest": 8}, "shares_of_the_highest_filled_state_percent": {"O 2p": 97, "Mn 3d": 1, "the rest": 1}, "shares_of_the_lowest_empty_state_percent": {"Mn 3d": 55, "O 2p": 34, "P 3p": 2, "Ca 3d": 1, "the rest": 9}}, "ground_state": {"method": "r²SCAN+U", "program": "our DFT code", "energy_above_hull_meV_per_atom": 0, "magnetic_order": "antiferromagnetic"}, "run_times": {"this_property": ["Our DFT code, r²SCAN+U single point with density of states, 2 runs (24 atoms, 96 k-points, 832-point k-mesh for the density of states, spin-polarised): 3.6 to 4.0 min each on 16 vCPUs (AMD EPYC).", "Of these, the runs added for the analysis of the shells (methods run: r²SCAN+U) used 58 vCPU-minutes.", "Of these, the runs added for the analysis of the band edges (methods run: r²SCAN+U) used 63 vCPU-minutes.", "A calculation may also rest on runs that weren't added for it."]}}